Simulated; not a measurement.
{"material": "amorphous SiO₂/largely crystalline HfO₂ with an oxide layer of 75% Pa and 25% B", "family": "dipole layers between amorphous silica and largely crystalline hafnia", "design": {"dopant": "B", "codopant": "Pa", "share": 75}, "added_cations_1e14_per_cm2": {"B": 1.81, "Pa": 5.44}, "method": "Learned potentials made this structure. NEP89 quenched the two films, and PET-MAD relaxed them, and then, with every mass set to 25 u, melted the middle of the stack at 5000 K, held it at 3200 K for 4.5 ps, cooled it to 1400 K in 9 ps and then to 100 K, and relaxed it. r²SCAN at 500 eV (PAW, Γ point, dipole correction) then relaxed it for up to 12 steps, towards 0.12 eV/Å. Atoms tagged 0 stayed where the potentials put them, and those tagged 2 moved as one body. The undoped stacks' and crystalline oxides' values were calculated beforehand in the DFT code, with the same PAW files. A threshold shift is the vacuum step of a blank, which is the same stack with a layer of HfO₂, less this stack's.", "check_against_measurements": "This method missed its check: for six elements, differences between mean shifts were 0.32 V off, where 0.25 was allowed and predicting no change gives 0.44. That supports a large change's direction, and not its size. The other quantities are unchecked. No measured shift was compared for B. No measured shift was compared for Pa.", "limits": "There is no silicon channel, gate metal or fixed charge, and the layer was put at the interface by hand. The potentials have no explicit long-range electrostatics. PET-MAD's energies favour large dipoles more than r²SCAN's do, so it probably exaggerates differences between layers. The slab's free faces can set its gap. The melt's height is fixed by an assumed volume for each oxide, which the added thickness mostly repeats.", "note": "This is one small glass. Its step scatters from glass to glass by 0.6 to 1.2 V, depending on the layer, so only the mean of many is a prediction. A state's shares are as the DFT code divides it among the atoms, and another division would give other shares.", "zero_of_the_shifts": "The blank only adds HfO₂ to HfO₂, which should shift nothing, yet its vacuum step lies 0.26 ± 0.05 V from that of the stack with no layer, for an unknown cause. So the zero of these shifts is unsure by about that much, and those from the blank were mostly more negative than the measured ones. This layer's mean shift is negative from the blank and positive from the stack with no layer, so the calculation doesn't show which way it moves a threshold.", "threshold_shift_of_all_cells_V": {"mean": -0.244, "standard_error": 0.064, "cells": 126, "mean_from_the_stack_with_no_layer": 0.022}, "r2SCAN": {"vacuum_step_hafnia_less_silica_eV": -2.018, "slab_gap_eV": 3.001, "highest_filled_state_shares": {"O": 0.89, "Si": 0.01, "Hf": 0.01, "Pa": 0.08, "B": 0.01}, "lowest_empty_state_shares": {"O": 0.13, "Si": 0.0, "Hf": 0.01, "Pa": 0.86, "B": 0.0}, "threshold_shift_V": 0.649, "largest_force_left_eV_per_angstrom": 1.379, "dopants": {"B": {"effective_coordination_number": 2.98, "oxygen_bond_angstrom": 1.369, "share_of_its_oxygens_on_Si": 0.67, "share_of_its_oxygens_on_Hf": 0.17}, "Pa": {"effective_coordination_number": 5.71, "oxygen_bond_angstrom": 2.196, "share_of_its_oxygens_on_Si": 0.17, "share_of_its_oxygens_on_Hf": 0.69}}, "Si_O_Si_bridges": 43, "oxygens_on_one_Si": 10, "O_O_bonds": 0}, "structure_from_the_learned_potentials": {"cell_angstrom": [10.5, 10.5, 30.0], "elements": "O O Si O O O O Si Si O O Si O O O Si O O Si Si Si O O Si O O O Si O O Si Si O O O O O Si Si O O O Si Si O O Si O O Si O O O O O O O O O Si O Si Si O O O O Si Si O O Si Hf O O O Hf Hf O O O Hf O Hf O Hf Hf O O Hf Hf O O O O Hf O O O O Hf Hf O Hf Hf O O O O O O O O O Hf Hf Hf Hf O O O O O Hf O O Hf O O O O Hf O O O Hf Hf O O O Hf O O O O O Pa O Pa O Pa O Pa O O O Pa O B B O O O O O O O O Pa O", "tags": "10001011101011000110110111110011001110110101000100010101111001010000100011221212111121222222212221121212211211221112122212211111111212221122122111111111111111111111111111", "positions_angstrom": [[9.996, 8.289, 14.693], [0.514, 7.755, 8.261], [7.578, 5.099, 6.3], [5.448, 2.96, 7.654], [0.109, 0.239, 15.468], [6.96, 9.418, 6.082], [1.476, 3.502, 13.784], [8.713, 2.707, 11.454], [3.319, 0.129, 9.791], [1.35, 4.02, 5.715], [4.439, 7.66, 15.448], [0.034, 3.964, 6.7], [2.408, 0.242, 11.14], [5.643, 0.049, 12.918], [3.249, 5.728, 5.945], [6.077, 6.374, 8.553], [7.47, 6.648, 5.726], [9.662, 6.174, 9.784], [2.198, 9.664, 12.347], [3.808, 7.034, 6.71], [4.994, 3.331, 11.343], [6.224, 4.288, 11.782], [5.039, 7.69, 5.881], [10.219, 9.813, 14.182], [2.614, 5.601, 12.458], [7.945, 2.409, 10.045], [5.507, 1.845, 11.101], [6.469, 5.907, 11.674], [6.71, 7.757, 7.986], [0.316, 5.029, 7.891], [7.876, 0.856, 9.493], [4.566, 0.162, 14.151], [4.504, 6.445, 8.084], [2.979, 3.756, 7.786], [9.747, 1.443, 11.828], [3.242, 9.952, 13.543], [9.417, 4.135, 11.475], [4.164, 3.02, 8.611], [9.434, 5.761, 11.329], [10.482, 3.509, 18.478], [4.05, 3.232, 5.463], [1.759, 6.183, 10.002], [5.555, 2.891, 6.047], [1.715, 6.615, 11.6], [9.461, 0.794, 8.894], [3.743, 1.508, 9.019], [9.966, 0.881, 7.364], [7.332, 10.494, 10.792], [0.534, 10.145, 7.051], [2.902, 4.169, 6.195], [2.411, 9.718, 8.791], [6.11, 6.347, 10.156], [6.595, 4.036, 5.535], [3.745, 3.265, 12.356], [0.008, 2.388, 7.087], [8.409, 9.042, 16.944], [8.031, 6.27, 11.926], [5.612, 6.543, 12.868], [2.253, 8.131, 11.779], [0.559, 6.25, 8.902], [9.084, 4.483, 6.134], [5.797, 0.279, 11.331], [1.488, 8.949, 7.705], [4.463, 3.895, 9.919], [8.576, 0.774, 6.554], [6.12, 1.372, 5.872], [6.996, 5.216, 7.835], [7.029, 0.372, 6.808], [2.836, 4.227, 13.284], [2.605, 8.134, 6.819], [6.599, 0.377, 8.433], [6.583, 7.89, 6.362], [1.459, 2.023, 19.037], [2.885, 7.084, 18.814], [6.459, 5.488, 24.529], [1.54, 0.24, 22.723], [4.064, 3.666, 20.447], [2.651, 8.987, 23.005], [3.368, 4.741, 17.159], [9.317, 3.739, 22.525], [2.363, 3.774, 19.331], [9.285, 0.311, 16.97], [5.382, 2.059, 20.845], [9.352, 3.728, 20.224], [4.017, 1.99, 24.494], [7.612, 3.785, 16.493], [0.065, 0.237, 24.11], [4.07, 0.241, 22.529], [9.266, 1.99, 24.485], [2.654, 1.99, 23.014], [7.901, 5.488, 23.002], [9.264, 5.493, 24.481], [6.46, 8.983, 24.53], [2.766, 1.926, 20.899], [1.208, 1.988, 24.537], [5.316, 0.235, 24.114], [4.068, 3.737, 22.53], [8.99, 2.218, 16.5], [0.124, 0.382, 18.442], [6.786, 3.736, 22.722], [4.131, 7.043, 20.408], [5.314, 7.235, 24.108], [0.18, 6.42, 12.139], [5.315, 3.736, 24.115], [7.903, 1.987, 23.007], [5.315, 5.176, 20.086], [2.959, 5.486, 20.986], [1.537, 3.738, 22.724], [8.841, 0.066, 13.666], [5.913, 7.538, 19.644], [9.315, 7.237, 22.518], [6.787, 0.237, 22.72], [1.844, 2.45, 16.864], [6.078, 5.149, 17.232], [6.538, 1.893, 19.175], [0.062, 3.738, 24.113], [6.99, 8.994, 18.615], [2.651, 5.49, 23.008], [1.207, 5.491, 24.531], [9.319, 0.242, 22.523], [8.265, 7.352, 18.876], [4.065, 7.236, 22.524], [6.46, 1.984, 24.534], [4.081, 0.379, 20.442], [4.557, 2.655, 18.638], [7.662, 3.664, 18.972], [9.408, 0.258, 20.391], [5.67, 10.449, 19.315], [0.242, 8.945, 20.221], [8.077, 0.405, 18.757], [3.282, 8.969, 20.775], [0.062, 7.238, 24.105], [8.183, 9.089, 20.83], [1.534, 7.238, 22.713], [4.017, 8.986, 24.48], [7.901, 8.987, 23.0], [6.931, 5.728, 18.998], [8.602, 5.399, 17.405], [6.785, 7.237, 22.712], [1.209, 8.985, 24.53], [9.52, 7.288, 20.421], [9.266, 8.989, 24.475], [4.015, 5.491, 24.485], [0.324, 7.311, 17.825], [3.705, 4.592, 14.607], [5.712, 8.504, 17.225], [1.705, 9.005, 18.419], [8.108, 1.932, 20.821], [1.508, 5.375, 18.272], [2.769, 0.419, 18.88], [4.296, 3.035, 16.457], [0.74, 9.859, 12.969], [9.33, 6.878, 16.134], [7.482, 6.726, 15.206], [0.087, 5.594, 20.064], [5.231, 9.899, 15.408], [5.49, 5.94, 14.965], [0.089, 1.983, 20.529], [8.816, 1.125, 12.823], [5.096, 8.711, 16.043], [2.342, 9.128, 16.706], [6.383, 2.214, 17.071], [4.241, 1.621, 14.833], [4.714, 9.982, 10.391], [8.151, 5.5, 20.812], [6.264, 3.944, 15.006], [9.128, 4.32, 15.059], [0.754, 5.27, 16.226], [0.306, 3.248, 15.565], [7.881, 2.163, 12.809]]}, "structure_after_r2SCAN": {"cell_angstrom": [10.5, 10.5, 30.0], "elements": "O O Si O O O O Si Si O O Si O O O Si O O Si Si Si O O Si O O O Si O O Si Si O O O O O Si Si O O O Si Si O O Si O O Si O O O O O O O O O Si O Si Si O O O O Si Si O O Si Hf O O O Hf Hf O O O Hf O Hf O Hf Hf O O Hf Hf O O O O Hf O O O O Hf Hf O Hf Hf O O O O O O O O O Hf Hf Hf Hf O O O O O Hf O O Hf O O O O Hf O O O Hf Hf O O O Hf O O O O O Pa O Pa O Pa O Pa O O O Pa O B B O O O O O O O O Pa O", "tags": "10001011101011000110110111110011001110110101000100010101111001010000100011221212111121222222212221121212211211221112122212211111111212221122122111111111111111111111111111", "positions_angstrom": [[9.92, 8.244, 14.548], [0.514, 7.755, 8.261], [7.578, 5.099, 6.3], [5.448, 2.96, 7.654], [0.035, 0.385, 15.008], [6.96, 9.418, 6.082], [1.725, 3.576, 13.981], [8.709, 2.701, 11.412], [3.329, 0.126, 9.77], [1.35, 4.02, 5.715], [4.432, 7.65, 15.201], [0.034, 3.964, 6.7], [2.44, 0.23, 11.122], [5.522, -0.045, 12.892], [3.249, 5.728, 5.945], [6.077, 6.374, 8.553], [7.47, 6.648, 5.726], [9.698, 6.168, 9.8], [2.151, 9.636, 12.284], [3.808, 7.034, 6.71], [5.078, 3.32, 11.325], [6.344, 4.258, 11.689], [5.039, 7.69, 5.881], [10.079, 9.729, 13.905], [2.711, 5.598, 12.436], [7.927, 2.413, 10.008], [5.525, 1.811, 11.106], [6.555, 5.871, 11.626], [6.71, 7.757, 7.986], [0.316, 5.029, 7.891], [7.879, 0.846, 9.489], [4.441, 0.192, 14.106], [4.504, 6.445, 8.084], [2.979, 3.756, 7.786], [9.705, 1.396, 11.726], [3.061, 10.018, 13.571], [9.47, 4.104, 11.461], [4.164, 3.02, 8.611], [9.504, 5.731, 11.334], [10.595, 3.383, 18.408], [4.05, 3.232, 5.463], [1.793, 6.191, 9.972], [5.555, 2.891, 6.047], [1.795, 6.591, 11.57], [9.461, 0.794, 8.894], [3.743, 1.508, 9.019], [9.966, 0.881, 7.364], [7.329, 10.482, 10.794], [0.534, 10.145, 7.051], [2.902, 4.169, 6.195], [2.411, 9.718, 8.791], [6.149, 6.346, 10.146], [6.595, 4.036, 5.535], [3.881, 3.317, 12.383], [0.008, 2.388, 7.087], [8.438, 8.941, 16.791], [8.101, 6.252, 11.911], [5.693, 6.513, 12.81], [2.35, 8.1, 11.77], [0.559, 6.25, 8.902], [9.084, 4.483, 6.134], [5.782, 0.238, 11.314], [1.488, 8.949, 7.705], [4.495, 3.875, 9.923], [8.576, 0.774, 6.554], [6.12, 1.372, 5.872], [6.996, 5.216, 7.835], [7.029, 0.372, 6.808], [3.021, 4.292, 13.33], [2.605, 8.134, 6.819], [6.599, 0.377, 8.433], [6.583, 7.89, 6.362], [1.508, 1.831, 18.966], [2.957, 7.034, 18.574], [6.398, 5.313, 24.326], [1.479, 0.065, 22.52], [4.161, 3.485, 20.267], [2.59, 8.812, 22.801], [3.292, 4.594, 17.14], [9.256, 3.563, 22.321], [2.47, 3.515, 19.238], [9.659, 0.022, 16.79], [5.412, 1.856, 20.663], [9.368, 3.555, 20.115], [3.956, 1.815, 24.29], [7.767, 3.649, 16.323], [0.004, 0.061, 23.907], [4.009, 0.066, 22.326], [9.205, 1.814, 24.281], [2.593, 1.814, 22.81], [7.84, 5.312, 22.798], [9.203, 5.317, 24.277], [6.4, 8.808, 24.326], [2.79, 1.703, 20.717], [1.147, 1.813, 24.334], [5.255, 0.059, 23.91], [4.007, 3.562, 22.326], [9.163, 2.01, 16.581], [0.207, 0.194, 18.512], [6.726, 3.56, 22.519], [4.161, 6.89, 20.186], [5.253, 7.06, 23.904], [0.269, 6.362, 12.131], [5.254, 3.561, 23.911], [7.842, 1.812, 22.803], [5.316, 5.057, 19.911], [2.902, 5.374, 20.702], [1.476, 3.563, 22.52], [8.659, -0.128, 13.372], [5.894, 7.392, 19.377], [9.254, 7.061, 22.314], [6.726, 0.061, 22.516], [1.922, 2.226, 16.835], [6.035, 4.926, 17.059], [6.616, 1.716, 18.946], [0.001, 3.562, 23.909], [7.0, 8.876, 18.404], [2.59, 5.314, 22.804], [1.146, 5.315, 24.328], [9.258, 0.066, 22.319], [8.265, 7.234, 18.659], [4.004, 7.06, 22.32], [6.399, 1.809, 24.33], [4.134, 0.213, 20.249], [4.628, 2.457, 18.487], [7.67, 3.51, 18.846], [9.36, 0.107, 20.239], [5.679, 10.292, 19.067], [0.171, 8.839, 20.332], [8.138, 0.243, 18.503], [3.178, 8.8, 20.558], [0.001, 7.062, 23.901], [8.089, 8.922, 20.628], [1.473, 7.063, 22.509], [3.956, 8.81, 24.276], [7.84, 8.811, 22.796], [6.977, 5.572, 18.779], [8.61, 5.262, 17.307], [6.724, 7.062, 22.508], [1.148, 8.809, 24.326], [9.512, 7.036, 20.225], [9.205, 8.813, 24.271], [3.954, 5.315, 24.281], [0.287, 7.063, 18.495], [3.978, 4.687, 14.593], [5.816, 8.366, 16.917], [1.616, 8.806, 18.653], [8.051, 1.73, 20.642], [1.552, 5.192, 18.407], [2.783, 0.166, 18.706], [4.387, 3.061, 16.356], [0.617, 9.709, 12.697], [9.509, 7.015, 16.259], [7.762, 6.69, 15.235], [0.049, 5.252, 20.224], [4.968, 9.966, 15.462], [5.762, 6.011, 14.887], [0.072, 1.826, 20.447], [8.728, 1.031, 12.672], [5.052, 8.678, 15.864], [0.608, 9.014, 16.837], [6.423, 2.16, 16.873], [4.235, 1.706, 14.704], [4.723, 9.962, 10.335], [8.07, 5.399, 20.625], [6.558, 4.052, 14.787], [9.336, 4.108, 15.003], [0.717, 5.314, 16.427], [0.436, 3.157, 15.649], [7.865, 2.126, 12.747]]}, "run_times": ["melt and quench of 2 cells with the learned potential PET-MAD, 64 runs (170 atoms): 2,174 to 5,826 s each on 4 vCPUs (AMD EPYC, Intel Xeon).", "r²SCAN relaxation, 128 runs (170 atoms): 224 to 2,794 s each on 16 vCPUs (AMD EPYC, Intel Xeon).", "HSE06 single point, 4 runs (170 atoms): 547 to 1,471 s each on 16 vCPUs (AMD EPYC, Intel Xeon)."]}